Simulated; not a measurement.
{"formula": "Sr2Zr7O16", "space_group": "R-3", "property": "electric field gradients and quadrupole couplings", "method": {"name": "r²SCAN", "program": "dft", "known_error": "In our tests on 74 crystals, 83 quadrupole couplings of various elements lay typically 10% from the measured ones, and within 25% four times in five, though small ones can be far off."}, "notes": ["The gradients are for atoms at rest. Vzz is the tensor's principal value of largest size. A coupling is the size of eQVzz/h, for the isotope's tabulated quadrupole moment Q (Stone, IAEA, INDC(NDS)-0833, 2021). A site's number counts its element's sites in the structure's order.", "The remaining notes are on the crystal's structure and ground state.", "The gap in r²SCAN is typically 20 to 30% too narrow, by our tests."], "caution": "Some of these results are doubtful; see the notes after them.", "structure": {"cell": {"a": 6.417, "c": 26.834}, "sites": [["Sr", "6c", 0, 0, 0.3335], ["Zr", "3a", 0, 0, 0], ["Zr", "18f", 0.0016, 0.3715, 0.885], ["O", "6c", 0, 0, 0.2368], ["O", "6c", 0, 0, 0.4283], ["O", "18f", 0.0056, 0.2802, 0.9577], ["O", "18f", 0.0134, 0.2898, 0.1367]], "relaxed_in": "r²SCAN", "starting_structure": "a calculated one from the Materials Project"}, "values": {"sites": {"Sr": {"Vzz_1e21_V_per_m2": -3.74, "asymmetry": 0.0, "isotope": "87Sr", "quadrupole_coupling_size_MHz": 27.6, "highest_NQR_line_MHz": 4.6}, "Zr1": {"Vzz_1e21_V_per_m2": 5.71, "asymmetry": 0.0, "isotope": "91Zr", "quadrupole_coupling_size_MHz": 24.3, "highest_NQR_line_MHz": 7.29}, "Zr2": {"Vzz_1e21_V_per_m2": 10.4, "asymmetry": 0.44, "isotope": "91Zr", "quadrupole_coupling_size_MHz": 44.2, "highest_NQR_line_MHz": 12.8}, "O1": {"Vzz_1e21_V_per_m2": 0.34, "asymmetry": 0.0, "Vzz_axis": "along c", "isotope": "17O", "quadrupole_coupling_size_MHz": 0.213, "highest_NQR_line_MHz": 0.064}, "O2": {"Vzz_1e21_V_per_m2": 0.57, "asymmetry": 0.0, "Vzz_axis": "along c", "isotope": "17O", "quadrupole_coupling_size_MHz": 0.355, "highest_NQR_line_MHz": 0.106}, "O3": {"Vzz_1e21_V_per_m2": 1.5, "asymmetry": 0.83, "Vzz_axis": "at 71° to its shortest bond (to Zr)", "isotope": "17O", "quadrupole_coupling_size_MHz": 0.928, "highest_NQR_line_MHz": 0.253}, "O4": {"Vzz_1e21_V_per_m2": -1.99, "asymmetry": 0.77, "Vzz_axis": "at 40° to its shortest bond (to Zr)", "isotope": "17O", "quadrupole_coupling_size_MHz": 1.23, "highest_NQR_line_MHz": 0.339}}}, "ground_state": {"method": "r²SCAN", "program": "dft", "energy_above_hull_meV_per_atom": 0, "magnetic_order": "none"}, "notes_on_the_results": {"notes": ["By Löwdin's projections, O2's p orbital along the axis of Vzz holds 1.68 electrons, and the two across it 1.65 each on average; O3's p orbital along the axis of Vzz holds 1.66 electrons, and the two across it 1.67 each on average; O4's p orbital along the axis of Vzz holds 1.69 electrons, and the two across it 1.67 each on average. These counts move charge from anions to cations, so they compare only between sites with like neighbours, and to about 0.03 electron. So small an imbalance says little about the gradient.", "Where the asymmetry is near 1, Vzz's sign and axis say little."]}, "run_times": {"this_property": ["r²SCAN single point with electric field gradients (25 atoms, 196 k-points): 11 s on 16 vCPUs (AMD EPYC).", "r²SCAN single point (25 atoms, 196 k-points): 15 s on 16 vCPUs (Intel Xeon).", "Together these used 6.9 vCPU-minutes."]}}